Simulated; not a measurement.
{"formula": "Li3BO3", "space_group": "P2_1/c", "property": "the electronic and static permittivities, Born charges and optical vibrations at Γ", "method": {"name": "the dielectric response, starting from the crystal as relaxed in revPBE", "program": "our DFT code", "run_in": "revPBE", "as_run": ["Our DFT code calculated the response to a field and the vibrations at Γ by perturbation theory in revPBE, for the relaxed crystal."], "by_quantity": ["birefringence: revPBE, of the electrons alone, at long wavelengths; in size", "refractive index: revPBE, of the electrons alone, at long wavelengths"], "in_general": "Perturbation theory gives the electronic permittivity and, except in most magnets, the Born charges. Where it can't take the ground state's functional, another stands in. Harmonic vibrations give the ions' part. Against measurements, r²SCAN's electronic permittivity was typically 5% off (HSE06's 2%), at worst 31% high or 66% low, and the top frequency 3%. Across 120 crystals, r²SCAN's static permittivity was typically 4% off below 20, and 21% above. Our DFT code gives the electrons' response and force constants. A repeat uses VASP. Our own scripts take slopes where runs give only forces or Berry phases, impose symmetry and sum rules, find the modes, and apply Gonze and Lee's formulas."}, "notes": ["Our DFT code calculated the response to a field and the vibrations at Γ by perturbation theory in revPBE, for the relaxed crystal."], "values": {"electronic_permittivity": 2.59, "static_permittivity": 7.8, "refractive_index": 1.609, "birefringence": 0.082, "lowest_optical_vibration_at_Γ_in_cm⁻¹": 118, "highest_vibration_at_Γ_without_the_longitudinal_shift_in_cm⁻¹": 1318, "highest_vibration_at_Γ_with_the_longitudinal_shift_in_cm⁻¹": 1335}, "structure": {"cell": {"a": 3.362, "b": 9.301, "c": 8.478, "beta": 101.79}, "sites": [["Li", "4e", 0.0092, 0.23, 0.4811], ["Li", "4e", 0.2253, 0.0223, 0.8867], ["Li", "4e", 0.4059, 0.5739, 0.8667], ["B", "4e", 0.3007, 0.1861, 0.2445], ["O", "4e", 0.1448, 0.1735, 0.7193], ["O", "4e", 0.2682, 0.0936, 0.1124], ["O", "4e", 0.4675, 0.1378, 0.3992]], "relaxed_in": "revPBE", "starting_structure": "a measured one from the Crystallography Open Database"}, "notes_on_the_results": {"notes": ["Electronic permittivity ε∞, with the ions held: 2.61 along b, and from 2.45 to 2.71 in the plane of a and c, with a mean of 2.59. Well below the gap and above the vibrations, the mean gives a refractive index of 1.609, and the birefringence is 0.082.", "Born charges in e, as means over directions, with their range over an element's sites: Li +1.00 to +1.07, B +1.81, O −1.65 to −1.62.", "Static permittivity, with the ions free and the cell held: 6.99 along b, and from 6.06 to 10.2 in the plane of a and c, with a mean of 7.76. Of the 5.17 that the ions add to the mean, 0.65 comes from the vibration at 423 cm⁻¹ (kinetic energy 85% Li and 15% O), 0.63 from that at 183 cm⁻¹ (61% O and 39% Li) and 0.61 from that at 350 cm⁻¹ (82% Li and 15% O). The lowest vibration that adds 0.1 or more is at 173 cm⁻¹ (73% O and 27% Li), and adds 0.25. The polar vibrations' mean frequency, weighted by what each adds and taken over inverse squares, is 288 cm⁻¹. That leaves out those under 173 cm⁻¹, which together add only 0.09.", "Optical vibrations at Γ, without the longitudinal shift, run from 118 to 1318 cm⁻¹, and number 81. The lowest one's kinetic energy is 67% O and 30% Li, and the highest one's 71% B and 28% O. With the field that a long polar wave brings, the highest frequency in any direction is 1335 cm⁻¹."]}, "run_times": {"this_calculation": ["Our DFT code, revPBE DFPT Γ-point phonons, permittivity and Born charges with their ground state (28 atoms, 48 k-points, 48-point k-mesh for the density and further k-points of its own for the field's response): 34 s on 16 vCPUs (AMD EPYC)."]}}